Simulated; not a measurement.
{"film": "amorphous In–Zn oxide (In:Zn = 1:3)", "defect": "one added H", "method": "Plane-wave PAW DFT in VASP 6.6.1, with the potentials In_d, Ga_d_GW, Zn, O and H, at 450 eV, in a periodic amorphous cell of about 72 metal atoms, made self-consistent at the one k-point (¼, ¼, ¼). Each run begins with a rough one in PBEsol, which in a charged cell gives a BRMIX warning, as it starts from neutral atoms. Every run is a single point at a structure that r²SCAN relaxed in our DFT code, in a cell that a learned potential had quenched. A defect's structure is a minimum from a search about one site. It needn't be the lowest there, nor its charge the stable one. The cell has one defect for about 100 O, and a uniform background cancels any charge. Its O are matched to the perfect film's by the least movement, which also names any vacant site, and a distance from the defect is from the nearest of that site and its H. The O K edge is the absorption of X-rays by one O's 1s electron, in the dipole approximation, as the mean of three polarisations. The cell is made self-consistent, without spin, with a whole 1s electron or half of one taken from that O and from the cell, in the meta-GGA r²SCAN or LAK. With that density held, the empty levels are found at four special k-points. A line's energy is its level, plus the cost in total energy of the whole hole in the same functional, plus one constant for each method, which puts crystalline ZnO's highest peak at 537.6 eV, the median of seven published spectra, which span 1.1 eV. Lines are Gaussians, 1 eV wide at half height, and there are no vibrations or excitations of a second electron. Everything is for 528 to 548 eV. The edge is where the cross-section first reaches 0.25 Mb, the mean energy is weighted by it, and a peak is a maximum that stands out by 3% of the highest. An initial-state shift is the depth of r²SCAN's 1s level with no hole, less the mean in the perfect cell. For that, the levels of the half of the atoms that lie furthest from the defect are aligned with the perfect cell's. The O is the hydroxyl's, or at a vacancy the one within 4 Å whose level the vacancy changes most, up or down. It's compared with the O at the same site of the perfect film. A film's spectrum would be the mean over all its O. The initial-state shifts aren't corrected for the charged defect's periodic images or background. In, Ga and Zn count as bonded to O within 2.65, 2.35 and 2.5 Å, and to H within 2.45, 2.2 and 2.25, and H to O within 1.3.", "film's_making": "The film is modelled by 7 cubic, periodic and stoichiometric cells of 153 atoms, with no surface and no hydrogen of their own. A learned potential cooled each from a melt, at 30 K/ps from 1,900 to 700 K, at no pressure. Most compositions were cooled more slowly, but those like this one then tend to crystallise. 3 more of this film's cells were dropped for beginning to crystallise. r²SCAN relaxed the cells to zero pressure, though a cube keeps a shear stress of about 1 GPa, and aged them: it put a vacancy (neutral, and +2) or a proton at each O, or a hydride beside each metal atom, relaxed, undid that and relaxed again, and kept any form that was over 0.04 eV lower with no O–O or metal–metal bond. A wider search can still find lower ones. A sputtered or ALD film isn't made so, and its structure may differ.", "known_errors": "At three sites in r²SCAN with a whole hole, a 3×3×3 mesh in place of the four k-points changed the cross-section by 1% on average, and moved the edge and peaks by at most 0.1 eV, though a faint peak can come or go. No larger cell was tried, and no second code has repeated a spectrum.", "lab_check": "Six measured peaks of crystalline β-Ga₂O₃, In₂O₃ and Mg(OH)₂ were compared with our nearest ones. On the scale that we had fixed beforehand, from the highest peaks of ZnO and MgO, r²SCAN's with a whole hole were 1.0 eV off on average, or 30% of the peaks' spacing, which misses our bar of 15%. That matched different peaks of MgO, so after seeing the spectra we set the scale here on ZnO alone. On it the miss is 0.5 eV (15%) with a whole hole in either functional, which is no fresh test. Half a hole does as well on the oxides, but gives no separate first peak in the hydroxide. The heights weren't checked, and we found no measured spectrum of a film like these or of a defect.", "series": "O K edges: added H atoms in amorphous In–Zn oxide (In:Zn = 1:3)", "cell": {"name": "cell 1, site 94, from a later search", "atoms_with_no_defect": "In18 Zn54 O81", "side_Å": 12.35, "film's_density_g/cm³": 6.03}, "charge": "+1", "hydrogen_is": "a hydroxyl", "atoms_within_4_Å_of_the_defect_or_described_below,_by_their_numbers_in_this_cell,_xyz_in_Å": "H 153: 0.00 0.00 0.00; O 130: 0.46 -0.28 -0.84; O 127: -1.30 0.82 0.63; Zn 31: -0.94 -1.58 -1.45; Zn 20: -1.75 1.24 -1.25; O 147: -0.41 -2.11 1.72; In 5: -0.14 2.31 1.50; In 7: 2.41 -1.04 -1.10; O 123: 1.47 1.09 2.27; O 82: -2.63 -0.61 -1.21; In 11: 1.26 1.80 -2.05; In 4: 0.99 -0.98 2.70; Zn 68: -2.97 -0.12 0.83; O 122: 2.59 -1.29 1.11; O 84: 0.77 2.99 -0.33; O 146: -0.72 1.58 -2.83; O 136: 3.00 1.55 -0.64; Zn 66: 3.19 0.81 1.22; O 72: -0.73 -3.46 -0.91; O 94: 2.18 0.14 -2.93; O 114: -0.42 -1.50 -3.39; Zn 38: 0.09 -3.77 0.83", "about_this_form": ["The film doesn't go back once this defect is undone, so its changes include a lasting rearrangement."], "O": "atom 130", "is": "a hydroxyl's O", "neighbours_(and_how_many_O_each_metal_has)": "Zn at 2.01 Å (4 O), In at 2.10 Å (5 O), In at 2.54 Å (6 O); H at 0.997 Å", "from_the_defect_Å": 1.0, "in_the_perfect_film": "Zn at 1.98 Å (4 O), In at 2.10 Å (5 O), In at 2.13 Å (5 O), In at 2.40 Å (6 O)", "moved_from_there_Å": 0.17, "initial-state_shift_in_r²SCAN_eV": 0.36, "of_which_the_change_from_the_perfect_film_eV": 0.62, "absorption_in_the_perfect_film": {"cross-section_in_Mb_at_every_0.5_eV_from_528_eV": {"r²SCAN, whole hole": "0.00 0.00 0.00 0.00 0.01 0.03 0.08 0.18 0.34 0.52 0.63 0.70 0.75 0.73 0.77 0.93 1.15 1.28 1.12 0.84 0.67 0.59 0.54 0.51 0.48 0.42 0.39 0.40 0.38 0.33 0.31 0.29 0.26 0.26 0.27 0.28 0.29 0.31 0.33 0.35 0.37", "r²SCAN, half a hole": "0.00 0.00 0.00 0.01 0.03 0.06 0.14 0.26 0.40 0.51 0.61 0.70 0.68 0.65 0.74 0.96 1.29 1.48 1.37 1.13 0.96 0.83 0.75 0.69 0.59 0.53 0.54 0.52 0.47 0.42 0.38 0.33 0.31 0.31 0.31 0.32 0.33 0.34 0.37 0.39 0.42", "LAK, whole hole": "0.00 0.00 0.00 0.00 0.01 0.03 0.08 0.18 0.34 0.50 0.58 0.66 0.74 0.73 0.77 0.92 1.15 1.27 1.07 0.78 0.62 0.56 0.52 0.50 0.46 0.40 0.37 0.38 0.36 0.32 0.30 0.28 0.26 0.25 0.27 0.28 0.29 0.30 0.32 0.34 0.36"}, "peaks_in_eV_(and_Mb)": {"r²SCAN, whole hole": "536.5 (1.28)", "r²SCAN, half a hole": "533.6 (0.70), 536.5 (1.48)", "LAK, whole hole": "536.4 (1.27)"}, "edge_eV": {"r²SCAN, whole hole": 531.75, "r²SCAN, half a hole": 531.48, "LAK, whole hole": 531.74}, "mean_energy_eV": {"r²SCAN, whole hole": 538.2, "r²SCAN, half a hole": 538.38, "LAK, whole hole": 538.2}}, "absorption_with_the_defect": {"cross-section_in_Mb_at_every_0.5_eV_from_528_eV": {"r²SCAN, whole hole": "0.00 0.00 0.00 0.00 0.00 0.00 0.00 0.02 0.05 0.11 0.21 0.32 0.42 0.49 0.59 0.67 0.73 0.88 1.13 1.32 1.29 1.07 0.91 0.91 0.86 0.69 0.64 0.72 0.72 0.56 0.43 0.37 0.35 0.36 0.36 0.34 0.33 0.33 0.33 0.32 0.31", "r²SCAN, half a hole": "0.00 0.00 0.00 0.00 0.00 0.01 0.02 0.04 0.09 0.16 0.25 0.33 0.41 0.49 0.50 0.47 0.52 0.72 0.99 1.19 1.20 1.09 1.03 1.08 0.97 0.82 0.83 0.95 1.01 0.88 0.69 0.56 0.51 0.50 0.47 0.45 0.44 0.43 0.42 0.38 0.36", "LAK, whole hole": "0.00 0.00 0.00 0.00 0.00 0.00 0.00 0.02 0.04 0.10 0.19 0.30 0.39 0.47 0.59 0.70 0.75 0.86 1.10 1.32 1.31 1.07 0.88 0.85 0.84 0.69 0.59 0.66 0.70 0.59 0.45 0.38 0.35 0.34 0.36 0.34 0.33 0.33 0.33 0.32 0.30"}, "peaks_in_eV_(and_Mb)": {"r²SCAN, whole hole": "537.7 (1.34), 541.7 (0.74)", "r²SCAN, half a hole": "534.8 (0.51), 537.7 (1.22), 539.5 (1.08), 541.9 (1.01)", "LAK, whole hole": "537.7 (1.36), 541.9 (0.70)"}, "edge_eV": {"r²SCAN, whole hole": 533.17, "r²SCAN, half a hole": 533.01, "LAK, whole hole": 533.27}, "mean_energy_eV": {"r²SCAN, whole hole": 539.47, "r²SCAN, half a hole": 540.03, "LAK, whole hole": 539.49}}, "change_from_the_perfect_film_eV": {"edge": {"r²SCAN, whole hole": 1.42, "r²SCAN, half a hole": 1.53, "LAK, whole hole": 1.54}, "mean energy": {"r²SCAN, whole hole": 1.28, "r²SCAN, half a hole": 1.65, "LAK, whole hole": 1.3}}, "run_times": ["r²SCAN ground state, with core levels and field gradients, in VASP, 2 runs (153 to 154 atoms): 464 to 557 s each on 16 vCPUs (AMD EPYC).", "r²SCAN single point with a core hole, and its absorption at that density, in VASP, 2 runs (153 to 154 atoms): 1,154 to 1,592 s each on 16 vCPUs (AMD EPYC, Intel Xeon).", "r²SCAN single point with half a core hole, and its absorption at that density, in VASP, 2 runs (153 to 154 atoms): 1,326 to 2,023 s each on 16 vCPUs (AMD EPYC, Intel Xeon).", "LAK single point with a core hole, and its absorption at that density, in VASP, 2 runs (153 to 154 atoms): 1,515 to 1,971 s each on 16 vCPUs (AMD EPYC).", "LAK ground state, with core levels and field gradients, in VASP, 2 runs (153 to 154 atoms): 387 to 560 s each on 16 vCPUs (Intel Xeon)."]}